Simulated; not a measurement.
{"formula": "Pt3Cu", "space_group": "R-3m", "property": "relaxed structure and formation energy", "method": {"name": "r²SCAN", "program": "dft", "known_error": "On alloys and other crystals with few anions or none in our tests, it missed measured formation enthalpies by 0.05 eV per atom and volumes by 1.5% on average. Its competing phases and elements may have used any of our builds. Put on one zero, their energies agreed within 0.13 meV per atom in nine of ten, but about one magnetic run in fifty ended in another state."}, "notes": ["A learned potential took the relaxation's first steps, and DFT finished it. No distortion of lower symmetry was looked for, except any that an order of spins or orbitals brings, so the crystal may be unstable against one.", "The values with spin–orbit coupling rest on a further run, with no atom moved. All the others leave it out.", "The hull is built from a list of measured and predicted phases of these elements, in the same method. Most of those were relaxed by a learned potential and then loosely by DFT, which in a few left the potential's cell as it was.", "In our tests the cohesive energies of 22 transition metals missed by 0.4 eV per atom on average, and a compound carries its elements' errors in proportion.", "The states at the Fermi level are averaged over about 0.1 eV.", "A label such as Pt1 counts that element's sites, in the structure's order.", "The formation energy is relative to fcc Pt and fcc Cu."], "values": {"formation_energy_eV_per_atom": -0.086, "energy_above_hull_meV_per_atom": 55, "cohesive_energy_eV_per_atom": 5.32, "band_gap_eV": 0.0, "states_at_fermi_level_per_eV_per_atom": 1.09, "unenhanced_sommerfeld_coefficient_mJ_per_K2_per_mol_of_atoms": 2.58, "density_g_per_cm3": 18.61, "volume_Å3_per_atom": 14.48, "magnetic_order": "none", "formation_energy_with_spin_orbit_eV_per_atom": -0.082, "band_gap_with_spin_orbit_eV": 0.0, "states_at_fermi_level_with_spin_orbit_per_eV_per_atom": 1.08, "dimensions_of_bonding": 3, "is_polar": false, "nearest_neighbours_Å": {"Pt–Cu": 2.62, "Pt–Pt": 2.74}, "neighbours": {"Pt1": "12 Pt (6 at 2.74 and 6 at 2.85 Å) [cuboctahedron]", "Pt2": "3 Cu at 2.62 Å and 9 Pt (6 at 2.74 and 3 at 2.85 Å) [cuboctahedron]", "Cu": "6 Pt at 2.62 Å and 6 Cu at 2.74 Å [cuboctahedron]"}, "lowest_mixture_of_other_formulas": [{"formula": "Pt5Cu", "space_group": "Cmmm", "share_of_atoms": 0.6, "formation_energy_eV_per_atom": -0.096, "structure_is_from": "Alexandria"}, {"formula": "Pt5Cu3", "space_group": "R-3m", "share_of_atoms": 0.4, "formation_energy_eV_per_atom": -0.161, "structure_is_from": "Alexandria"}], "energy_above_that_mixture_meV_per_atom": 36}, "structure": {"cell": {"a": 2.737, "c": 26.769}, "sites": [["Pt", "3a", 0, 0, 0], ["Pt", "6c", 0, 0, 0.2448], ["Cu", "3b", 0, 0, 0.5]], "relaxed_in": "r²SCAN", "before_relaxation": {"source": "a calculated one from the Alexandria database", "space_group": "R-3m", "cell": {"a": 2.763, "c": 26.934}, "sites": [["Pt", "3a", 0, 0, 0], ["Pt", "6c", 0, 0, 0.2454], ["Cu", "3b", 0, 0, 0.5]]}}, "notes_on_the_results": {"notes": ["The crystal lies 55 meV per atom above another structure of this formula, one from Alexandria in space group Cmmm. That structure has a formation energy of −0.141 eV per atom and 14.5 Å³ per atom, and is listed with 4 atoms in its primitive cell. On its own mesh of k-points, that structure's gap is zero in r²SCAN.", "No lower state came from starting with parallel or opposed spins."]}, "run_times": {"relaxation_and_ground_state": ["The learned potential PET-MAD, first guess at the structure, which DFT may not use (4 atoms): 12 s on 4 vCPUs (AMD EPYC).", "r²SCAN single point, 10 runs: from 6 s (4 atoms, 169 k-points, spin-polarised) to 16 s (8 atoms, 361 k-points, spin-polarised, light settings) on 4 vCPUs (AMD EPYC), summing to 94 s.", "r²SCAN single point, 2 runs (8 atoms, 392 k-points, spin-polarised, light settings): 8 to 10 s each on 16 vCPUs (AMD EPYC).", "r²SCAN relaxation (4 atoms, 784 k-points, 5 steps): 12 s on 4 vCPUs (AMD EPYC).", "r²SCAN relaxation (4 atoms, 3,456 k-points, 6 steps): 15 s on 16 vCPUs (AMD EPYC).", "r²SCAN single point with band energies (4 atoms, 784 k-points, bands at 338 k-points): 14 s on 4 vCPUs (AMD EPYC).", "r²SCAN single point with density of states (4 atoms, 2,646 k-points): 19 s on 4 vCPUs (AMD EPYC).", "r²SCAN+SOC single point with density of states (4 atoms, 2,646 k-points): 25 s on 16 vCPUs (AMD EPYC).", "Together these used 26 vCPU-minutes."]}}